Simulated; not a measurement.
{"formula": "Fe2CoGe", "space_group": "P4/mmm", "property": "electric field gradients and quadrupole couplings", "method": {"name": "r²SCAN", "program": "dft", "known_error": "In our tests on 74 crystals, none a known magnet or with a U, 83 quadrupole couplings lay typically 10% from the measured ones, but small ones can be far off, and in four salts with nearly degenerate d orbitals Fe's Mössbauer splittings were mostly 1.6 to 3 times too large."}, "notes": ["The gradients are for atoms at rest. Vzz is the tensor's principal value of largest size. A coupling is the size of eQVzz/h, for the isotope's tabulated quadrupole moment Q (Stone, IAEA, INDC(NDS)-0833, 2021).", "The gradients are those of the magnetic state, whose order, uneven filling of the orbitals or slight distortion can give a site a gradient or an asymmetry that the structure's symmetry forbids. Where it makes a site's atoms differ, the largest is given. An NQR line leaves out the hyperfine field of that order, which would split it.", "The remaining notes are on the crystal's structure and ground state.", "r²SCAN puts the magnetic metals Cr, Fe and Co too low in energy beside many of their compounds, so one that has been made can seem unstable, most of all where that element is among its competing phases.", "r²SCAN can give a metal moments that are too large, or that the real one lacks, and can choose the wrong order."], "caution": "Some of these results are doubtful; see the notes after them.", "structure": {"cell": {"a": 3.607, "c": 3.755}, "sites": [["Fe", "2e", 0, 0.5, 0.5], ["Co", "1a", 0, 0, 0], ["Ge", "1c", 0.5, 0.5, 0]], "relaxed_in": "r²SCAN", "starting_structure": "a calculated one from the Alexandria database"}, "values": {"sites": {"Fe": {"Vzz_1e21_V_per_m2": -5.52, "asymmetry": 0.45}, "Co": {"Vzz_1e21_V_per_m2": -2.79, "asymmetry": 0.0, "Vzz_axis": "along c", "isotope": "59Co", "quadrupole_coupling_size_MHz": 28.4, "highest_NQR_line_MHz": 6.08}, "Ge": {"Vzz_1e21_V_per_m2": -0.41, "asymmetry": 0.0, "isotope": "73Ge", "quadrupole_coupling_size_MHz": 1.92, "highest_NQR_line_MHz": 0.321}}}, "ground_state": {"method": "r²SCAN", "program": "dft", "energy_above_hull_meV_per_atom": 91, "magnetic_order": "ferromagnetic"}, "notes_on_the_results": {"notes": ["By Löwdin's projections, Co's d orbitals hold 7.79 electrons, and dxy + dx²−y² − (dxz + dyz)/2 − dz² is +0.03, with z along the axis of Vzz. These counts move charge from anions to cations, so they compare only between sites with like neighbours, and to about 0.03 electron. A positive imbalance makes Vzz more positive, but uneven p orbitals, which aren't counted, often outweigh it.", "At Fe and Ge, a coarser mesh of k-points may change the gradient by up to a quarter, or by 0.04 × 10²¹ V/m² where it is small.", "The remaining notes are on the crystal's structure and ground state.", "Another structure of this formula, one built by analogy with a form of Fe₂CoSi, in space group F-43m, lies 43 meV per atom below the crystal."]}, "run_times": {"this_property": ["r²SCAN single point with electric field gradients, 2 runs (4 atoms, spin-polarised): 42 s (7,680 k-points) and 94 s (20,328 k-points) on 16 vCPUs (AMD EPYC).", "r²SCAN single point (4 atoms, 4,056 k-points, spin-polarised): 1.8 min on 4 vCPUs (AMD EPYC).", "Together these used 43 vCPU-minutes."]}}